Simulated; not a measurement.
{"formula": "Y2MgZn3", "space_group": "P-3m1", "property": "plasma frequency and Fermi velocity", "method": {"name": "r²SCAN", "program": "The DFT code and BoltzTraP2 26.3.1", "known_error": "In our tests on 28 metals, its plasma frequencies missed the measured ones by 13% in the median and were mostly too high, most of all in the magnets Fe and FeSn, at 1.7 and 2.6 times the measured."}, "notes": ["BoltzTraP2 interpolated the bands from 619 irreducible k-points. The sums over the Fermi surface are at 300 K, without spin–orbit coupling. The plasma frequency is Drude's, unscreened. All electrons are taken to have one mean free path λ, which isn't calculated. Correlations that make electrons heavier are left out."], "structure": {"cell": {"a": 4.876, "c": 12.088}, "sites": [["Y", "1a", 0, 0, 0], ["Y", "1b", 0, 0, 0.5], ["Y", "2d", "1/3", "2/3", 0.179], ["Mg", "2d", "1/3", "2/3", 0.6632], ["Zn", "2c", 0, 0, 0.2548], ["Zn", "2d", "1/3", "2/3", 0.4211], ["Zn", "2d", "1/3", "2/3", 0.9139]], "relaxed_in": "r²SCAN", "starting_structure": "a calculated one from the Alexandria database"}, "values": {"plasma_frequency_eV": 3.16, "rms_fermi_velocity_1e5_m_per_s": 3.82, "resistivity_times_mean_free_path_1e-16_ohm_m2": 20.4, "lowest_plasma_frequency_eV": 2.97, "highest_plasma_frequency_eV": 3.52, "resistivity_times_mean_free_path_along_best_axis_1e-16_ohm_m2": 17.1, "resistivity_times_mean_free_path_along_worst_axis_1e-16_ohm_m2": 22.5}, "ground_state": {"method": "r²SCAN", "program": "dft", "energy_above_hull_meV_per_atom": 33, "magnetic_order": "none"}, "notes_on_the_results": {"notes": ["The plasma frequency is 2.97 eV in the ab plane and 3.52 along c, with a root mean square of 3.16. On their own k-mesh, these sums have 0.54 states per eV and atom at the Fermi level.", "The resistivity times λ is 22.5 × 10⁻¹⁶ Ω m² in the ab plane and 17.1 along c, with a harmonic mean of 20.4."]}, "run_times": {"this_property": ["r²SCAN single point with band energies, 7 runs (12 atoms, 243 k-points): from 8 s (bands at 50 k-points) to 20 s (bands at 619 k-points) on 16 vCPUs (AMD EPYC), summing to 1.7 min.", "BoltzTraP2, band interpolation and Boltzmann transport, 4 runs (12 atoms, 5 bands): from 3 s (50 irreducible k-points) to 7 s (619 irreducible k-points) on 4 vCPUs (AMD EPYC), summing to 19 s.", "Together these used 28 vCPU-minutes."]}}